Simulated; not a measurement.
{"formula": "C10H14F6N2O4V2", "space_group": "P-1", "property": "relaxed structure and formation energy", "method": {"name": "r²SCAN+rVV10", "program": "dft", "known_error": "On molecular and organic crystals with hydrogen in our tests, none with a Hubbard U, it put 14 formation energies 0.1 eV per atom below their measured enthalpies, and made volumes 5% too small, on average. Its competing phases and elements may have used any of our builds. Put on one zero, their energies agreed within 0.13 meV per atom in nine of ten, but about one magnetic run in fifty ended in another state."}, "notes": ["The hull is built from a list of measured and predicted phases of these elements, in the same method. Most of those were relaxed by a learned potential and then loosely by DFT, which in a few left the potential's cell as it was.", "The formula unit of a net moment is VC₅O₂NH₇F₃.", "In our tests the cohesive energies of 22 transition metals missed by 0.4 eV per atom on average, and a compound carries its elements' errors in proportion.", "The formation energy leaves out zero-point energy, which matters with so much hydrogen, and in our tests those of compounds rich in N–H bonds lay 0.06 to 0.19 eV per atom below their measured enthalpies.", "The cohesive energy is relative to free atoms, and not to free molecules.", "An organic compound can lie far above the hull and still keep, since its bonds change only over high barriers.", "The groups are judged by their atoms' distances, and leave out bonds to metals.", "A label such as H1 counts that element's sites, in the structure's order.", "Our list of phases has no other structure of this formula, so none was compared.", "Without a U, the gap in r²SCAN+rVV10 of a compound with moments on an open d shell can be several times too narrow.", "r²SCAN+rVV10 can choose the wrong magnetic order, or give one to a crystal that really has none."], "caution": "Some of these results are doubtful; see the notes after them.", "structure": {"cell": {"a": 5.456, "b": 7.158, "c": 9.331, "alpha": 101.96, "beta": 98.72, "gamma": 95.44}, "sites": [["N", "2i", 0.0148, 0.1631, 0.221], ["H", "2i", 0.0255, 0.0613, 0.2866], ["H", "2i", 0.1077, 0.2355, 0.5758], ["H", "2i", 0.2704, 0.7223, 0.6851], ["H", "2i", 0.2505, 0.3993, 0.5061], ["H", "2i", 0.2968, 0.477, 0.8387], ["H", "2i", 0.3076, 0.2889, 0.9613], ["H", "2i", 0.3047, 0.0562, 0.1271], ["V", "2i", 0.4152, 0.794, 0.3723], ["C", "2i", 0.0034, 0.4281, 0.0464], ["C", "2i", 0.1511, 0.711, 0.7663], ["C", "2i", 0.1609, 0.577, 0.853], ["C", "2i", 0.1751, 0.2939, 0.0371], ["C", "2i", 0.1773, 0.1636, 0.1267], ["O", "2i", 0.2563, 0.2749, 0.5354], ["O", "2i", 0.4359, 0.719, 0.2006], ["F", "2i", 0.0861, 0.8742, 0.345], ["F", "2i", 0.2598, 0.5844, 0.4348], ["F", "2i", 0.4246, 0.9441, 0.6025]], "relaxed_in": "r²SCAN+rVV10", "before_relaxation": {"source": "a measured one from the Crystallography Open Database", "space_group": "P-1", "cell": {"a": 5.569, "b": 7.181, "c": 9.391, "alpha": 101.07, "beta": 97.51, "gamma": 95.11}, "sites": [["N", "2i", 0.0304, 0.1632, 0.2218], ["H", "2i", 0.0377, 0.0799, 0.2764], ["H", "2i", 0.138, 0.237, 0.572], ["H", "2i", 0.239, 0.7191, 0.6956], ["H", "2i", 0.255, 0.372, 0.512], ["H", "2i", 0.2663, 0.4953, 0.8416], ["H", "2i", 0.2848, 0.2989, 0.969], ["H", "2i", 0.2982, 0.08, 0.1181], ["V", "2i", 0.4138, 0.797, 0.3767], ["C", "2i", 0.0067, 0.4271, 0.0467], ["C", "2i", 0.1339, 0.7145, 0.7644], ["C", "2i", 0.1502, 0.5805, 0.8514], ["C", "2i", 0.1763, 0.2975, 0.0363], ["C", "2i", 0.184, 0.167, 0.1253], ["O", "2i", 0.2638, 0.2799, 0.5423], ["O", "2i", 0.4298, 0.7235, 0.2059], ["F", "2i", 0.0923, 0.8836, 0.3531], ["F", "2i", 0.2602, 0.5856, 0.438], ["F", "2i", 0.4294, 0.943, 0.6042]]}}, "values": {"formation_energy_eV_per_atom": -1.013, "energy_above_hull_meV_per_atom": 145, "cohesive_energy_eV_per_atom": 4.85, "band_gap_eV": 0.53, "gap_is_direct": true, "least_direct_gap_eV": 0.53, "density_g_per_cm3": 2.1, "volume_Å3_per_atom": 9.19, "magnetic_order": "ferromagnetic", "kind_of_order_is_decided_in_this_method": false, "net_moment_μB_per_formula_unit": 1.0, "covalent_groups_of_non_metals_per_formula_unit": {"C10H10N2": 1, "H2O": 2}, "dimensions_of_bonding": 0, "is_polar": false, "nearest_neighbours_Å": {"H–O": 0.99, "N–H": 1.04, "H–C": 1.08, "C–C": 1.38, "H–F": 1.59, "V–O": 1.61, "V–F": 1.89}, "neighbours": {"N": "1 H at 1.04 Å and 2 C at 1.34 Å (C–N–C 122°)", "H1": "1 N at 1.04 Å, facing 1 F at 1.59 Å (N–H···F 161°)", "H2 and H4": "1 O at 0.99 Å, facing 1 F at 1.60 to 1.61 Å (O–H···F 163 to 170°)", "H3, H5, H6 and H7": "1 C at 1.08 Å", "V": "2 O at 1.61 and 2.02 Å and 4 F (3 at 1.89 to 1.94 and 1 at 2.18 Å) [VO₂F₄ octahedron, uneven bonds, angles 72 to 107°]", "C1": "3 C (2 at 1.40 and 1 at 1.48 Å)", "C2 and C5": "1 H at 1.08 Å, 1 N at 1.34 Å and 1 C at 1.38 Å (N–C–C 120°)", "C3 and C4": "1 H at 1.08 Å and 2 C at 1.38 to 1.40 Å (C–C–C 119 to 120°)", "O1": "2 H at 0.99 Å (113° apart) and 1 V at 2.02 Å", "O2": "1 V at 1.61 Å", "F1": "2 H at 1.59 and 1.61 Å (bonded to other atoms) and 1 V at 1.93 Å", "F2": "1 H at 1.60 Å (bonded to another atom) and 1 V at 1.89 Å", "F3": "2 V at 1.94 and 2.18 Å (108° apart)"}, "shortest_distances_of_other_pairs_Å": {"V–V": 3.34}, "lowest_mixture_of_other_formulas": [{"formula": "(NH4)2VF5", "space_group": "Pnma", "share_of_atoms": 0.421, "formation_energy_eV_per_atom": -1.581}, {"formula": "C", "share_of_atoms": 0.261}, {"formula": "H2O", "space_group": "R-3", "share_of_atoms": 0.203, "formation_energy_eV_per_atom": -1.067, "structure_is_from": "the Materials Project"}, {"formula": "V3O4F2", "space_group": "Pmn2_1", "share_of_atoms": 0.068, "formation_energy_eV_per_atom": -2.929, "structure_is_from": "the Materials Project"}, {"formula": "VF3·2H2O", "space_group": "P2_1/c", "share_of_atoms": 0.038, "formation_energy_eV_per_atom": -1.984}, {"formula": "CH4", "space_group": "I-43m", "share_of_atoms": 0.009, "formation_energy_eV_per_atom": -0.258, "structure_is_from": "the Materials Project"}], "energy_above_that_mixture_meV_per_atom": 145}, "measured": ["Measured at 93 K: a = 5.569 Å, b = 7.181 Å, c = 9.391 Å, α = 101.07°, β = 97.51° and γ = 95.11° (Aldous et al., Dalton transactions, 2007; COD 7005426). The relaxed volume is 3.7% smaller. In the measured cell, the relaxed fractional coordinates put every atom but H within 0.11 Å of its measured place, and every H within 0.23 Å. A measured place of H is often rough, above all where it was found with X-rays, which hardly see H and put it too near the atom that it is bonded to.", "Measured: volume 9.55 Å³/atom (93 K, diffraction)."], "notes_on_the_results": {"notes": ["DFT reaches this structure both by itself and after a learned potential has taken the relaxation's first steps. No distortion of lower symmetry was looked for, except any that an order of spins or orbitals brings, so the crystal may be unstable against one.", "The lowest orders that were compared lie within 1 meV per magnetic atom of each other, so in this method the crystal would order only below about 10 K, if at all, unless other pairs of spins couple more strongly.", "Through its 2 O and 4 F, V shares an edge with 1 V. That count leaves out N and C.", "The strongest bonds, judged by their lengths, form separate C₁₀H₁₀N₂ and V₂O₄H₄F₆ groups, and the shortest contact between those is H–F at 1.59 Å. Between atoms other than H it is O–F at 2.57 Å.", "The formation energy is relative to N₂ molecules, H₂ molecules, bcc V, graphite, O₂ molecules and F₂ molecules.", "The magnetic order is undecided, since the lowest states are too close to rank with confidence.", "The band gap is direct, at the zone-boundary point k = (0.5, 0, 0). Both edges of the gap belong to the majority spin. Here k is in the reciprocal axes of the conventional cell."]}, "run_times": {"relaxation_and_ground_state": ["The learned potential PET-OMat, first guess at the structure, which DFT may not use (38 atoms): 19 s on 4 vCPUs (AMD EPYC).", "r²SCAN+rVV10 single point, 27 runs: from 9 s (38 atoms, 60 k-points, light settings) to 30 s (38 atoms, 128 k-points, spin-polarised) on 16 vCPUs (AMD EPYC), summing to 8.2 min.", "r²SCAN+rVV10 relaxation, 5 runs (spin-polarised): from 20 s (38 atoms, 60 k-points, 2 steps) to 73 s (38 atoms, 60 k-points, 14 steps) on 16 vCPUs (AMD EPYC), summing to 3.6 min.", "r²SCAN+rVV10 single point with band energies, 2 runs (38 atoms, 140 k-points, spin-polarised): 28 s (bands at 24 k-points) and 56 s (bands at 225 k-points) on 16 vCPUs (AMD EPYC).", "Together these used 3.5 vCPU-hours."]}}